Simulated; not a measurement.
{"formula": "KHfO(AsO4)", "space_group": "C2/c", "property": "electric field gradients and quadrupole couplings", "method": {"name": "r²SCAN", "program": "dft", "known_error": "In our tests on 74 crystals, 83 quadrupole couplings of various elements lay typically 10% from the measured ones, and within 25% four times in five, though small ones can be far off."}, "notes": ["The gradients are for atoms at rest. Vzz is the tensor's principal value of largest size. A coupling is the size of eQVzz/h, for the isotope's tabulated quadrupole moment Q (Stone, IAEA, INDC(NDS)-0833, 2021). A site's number counts its element's sites in the structure's order.", "Spin–orbit coupling is left out, which can move the gradients at and beside Hf. In our tests it moved some heavy elements' by next to nothing, and Bi's in Bi₂Se₃ by over half.", "The remaining notes are on the crystal's structure and ground state.", "The gap in r²SCAN is typically 20 to 30% too narrow, by our tests."], "caution": "Some of these results are doubtful; see the notes after them.", "structure": {"cell": {"a": 7.143, "b": 9.375, "c": 7.598, "beta": 115.45}, "sites": [["K", "4e", 0, 0.3301, 0.25], ["Hf", "4a", 0, 0, 0], ["As", "4e", 0, 0.6867, 0.25], ["O", "4e", 0, 0.0621, 0.25], ["O", "8f", 0.0882, 0.2107, 0.6179], ["O", "8f", 0.1892, 0.4217, 0.9031]], "relaxed_in": "r²SCAN", "starting_structure": "a calculated one from the Alexandria database"}, "values": {"sites": {"K": {"Vzz_1e21_V_per_m2": -3.11, "asymmetry": 0.93, "isotope": "39K", "quadrupole_coupling_size_MHz": 4.53, "highest_NQR_line_MHz": 2.57}, "Hf": {"Vzz_1e21_V_per_m2": -57.4, "asymmetry": 0.45, "isotope": "177Hf", "quadrupole_coupling_size_MHz": 4681, "highest_NQR_line_MHz": 982}, "As": {"Vzz_1e21_V_per_m2": -1.52, "asymmetry": 0.39, "Vzz_axis": "along b", "isotope": "75As", "quadrupole_coupling_size_MHz": 11.4, "highest_NQR_line_MHz": 5.84}, "O1": {"Vzz_1e21_V_per_m2": -1.54, "asymmetry": 0.87, "isotope": "17O", "quadrupole_coupling_size_MHz": 0.956, "highest_NQR_line_MHz": 0.258}, "O2": {"Vzz_1e21_V_per_m2": 13.5, "asymmetry": 0.09, "isotope": "17O", "quadrupole_coupling_size_MHz": 8.35, "highest_NQR_line_MHz": 2.5}, "O3": {"Vzz_1e21_V_per_m2": 13.6, "asymmetry": 0.02, "isotope": "17O", "quadrupole_coupling_size_MHz": 8.41, "highest_NQR_line_MHz": 2.52}}}, "ground_state": {"method": "r²SCAN", "program": "dft", "energy_above_hull_meV_per_atom": 35, "magnetic_order": "none"}, "notes_on_the_results": {"notes": ["By Löwdin's projections, As's p orbital along the axis of Vzz holds 0.67 electrons, and the two across it 0.66 each on average. These counts move charge from anions to cations, so they compare only between sites with like neighbours, and to about 0.03 electron. In our tests an imbalance of under 0.2 electron followed the gradient poorly.", "Where the asymmetry is near 1, Vzz's sign and axis say little.", "The remaining notes are on the crystal's structure and ground state.", "The crystal lies 35 meV per atom above another structure of this formula, one built by analogy with a form of KTiAsO₅, in space group Pna2_1."]}, "run_times": {"this_property": ["r²SCAN single point with electric field gradients (16 atoms, 180 k-points): 5 s on 16 vCPUs (AMD EPYC).", "r²SCAN single point (16 atoms, 180 k-points): 19 s on 16 vCPUs (Intel Xeon).", "Together these used 6.4 vCPU-minutes."]}}